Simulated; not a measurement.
{"formula": "HfZrCo2", "space_group": "Fm-3m", "property": "relaxed structure and formation energy", "method": {"name": "r²SCAN", "program": "dft", "known_error": "On magnetic metals in our tests, it missed measured formation enthalpies by 0.08 eV per atom and volumes by 2% on average. Its competing phases and elements may have used any of our builds. Put on one zero, their energies agreed within 0.13 meV per atom in nine of ten, but about one magnetic run in fifty ended in another state."}, "notes": ["A learned potential took the relaxation's first steps, and DFT finished it. No distortion of lower symmetry was looked for, except any that an order of spins or orbitals brings, so the crystal may be unstable against one.", "The values with spin–orbit coupling rest on a further run, with no atom moved and the spins started along c. All the others leave it out.", "The hull is built from a list of measured and predicted phases of these elements, in the same method. Most of those were relaxed by a learned potential and then loosely by DFT, which in a few left the potential's cell as it was.", "In our tests the cohesive energies of 22 transition metals missed by 0.4 eV per atom on average, and a compound carries its elements' errors in proportion.", "The states at the Fermi level are averaged over about 0.1 eV.", "The formation energy is relative to hcp Hf, ω-Zr (lower in r²SCAN than its usual form) and ferromagnetic fcc Co (lower in r²SCAN than its usual form).", "Our list of phases has no other structure of this formula, so none was compared.", "The relaxed crystal is itself among the listed phases, one from the Materials Project.", "r²SCAN puts the magnetic metals Cr, Fe and Co too low in energy beside many of their compounds, so one that has been made can seem unstable, most of all where that element is among its competing phases. In our tests, the formation energies of CoSb, Co₂P, Zr₂Co, HfCo₂, FeGe, FeSi and Cr₃Si lay about 0.1 to 0.2 eV per atom above measured ones, but those of Pt's alloys with Cr or Fe (CrPt₃, FePt, FePt₃ and Fe₃Pt) lay about as far below.", "r²SCAN can give a metal moments that are too large, or that the real one lacks, and can choose the wrong order."], "structure": {"cell": {"a": 6.378}, "sites": [["Hf", "4a", 0, 0, 0], ["Zr", "4b", 0.5, 0.5, 0.5], ["Co", "8c", 0.25, 0.25, 0.25]], "relaxed_in": "r²SCAN", "before_relaxation": {"source": "a calculated one from the Materials Project", "space_group": "Fm-3m", "cell": {"a": 6.372}, "sites": [["Hf", "4a", 0, 0, 0], ["Zr", "4b", 0.5, 0.5, 0.5], ["Co", "8c", 0.25, 0.25, 0.25]]}}, "values": {"formation_energy_eV_per_atom": -0.363, "energy_above_hull_meV_per_atom": 3, "cohesive_energy_eV_per_atom": 5.74, "band_gap_eV": 0.0, "states_at_fermi_level_per_eV_per_atom": 0.46, "unenhanced_sommerfeld_coefficient_mJ_per_K2_per_mol_of_atoms": 1.08, "density_g_per_cm3": 9.92, "volume_Å3_per_atom": 16.22, "magnetic_order": "ferromagnetic", "kind_of_order_is_decided_in_this_method": true, "net_moment_μB_per_formula_unit": 1.94, "formation_energy_with_spin_orbit_eV_per_atom": -0.368, "band_gap_with_spin_orbit_eV": 0.0, "states_at_fermi_level_with_spin_orbit_per_eV_per_atom": 0.47, "dimensions_of_bonding": 3, "is_polar": false, "nearest_neighbours_Å": {"Hf–Co": 2.76, "Zr–Co": 2.76}, "neighbours": {"Hf": "8 Co at 2.76 Å and 6 Zr at 3.19 Å", "Zr": "8 Co at 2.76 Å and 6 Hf at 3.19 Å", "Co": "4 Zr at 2.76 Å, 4 Hf at 2.76 Å and 6 Co at 3.19 Å"}, "lowest_mixture_of_other_formulas": [{"formula": "HfCo", "space_group": "Pm-3m", "share_of_atoms": 0.5, "formation_energy_eV_per_atom": -0.412, "structure_is_from": "the Materials Project"}, {"formula": "ZrCo", "space_group": "Pm-3m", "share_of_atoms": 0.5, "formation_energy_eV_per_atom": -0.318, "structure_is_from": "the Materials Project"}], "energy_above_that_mixture_meV_per_atom": 3}, "run_times": {"relaxation_and_ground_state": ["The learned potential PET-OMat, first guess at the structure, which DFT may not use (4 atoms): 8 s on 4 vCPUs (AMD EPYC).", "r²SCAN single point, 10 runs: from 5 s (4 atoms, 8×8×8 k-mesh, light settings) to 39 s (8 atoms, 640 k-points, spin-polarised) on 4 vCPUs (AMD EPYC), summing to 2.8 min.", "r²SCAN single point (16 atoms, 864 k-points, spin-polarised): 60 s on 16 vCPUs (AMD EPYC).", "r²SCAN relaxation (4 atoms, 9×9×9 k-mesh, spin-polarised, 5 steps): 15 s on 4 vCPUs (AMD EPYC).", "r²SCAN relaxation, 3 runs (spin-polarised): from 12 s (4 atoms, 3,456 k-points, 4 steps) to 24 s (16 atoms, 128 k-points, 5 steps) on 16 vCPUs (AMD EPYC), summing to 52 s.", "r²SCAN single point with band energies (4 atoms, 3,456 k-points, bands at 132 k-points, spin-polarised): 32 s on 4 vCPUs (AMD EPYC).", "r²SCAN single point with density of states (4 atoms, 13×13×13 k-mesh, spin-polarised): 14 s on 4 vCPUs (AMD EPYC).", "r²SCAN+SOC single point with density of states (4 atoms, 13×13×13 k-mesh): 28 s on 16 vCPUs (AMD EPYC).", "Together these used 53 vCPU-minutes."]}}